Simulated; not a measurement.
{"formula": "C14H15Cl2NS", "space_group": "P-1", "property": "effective masses", "method": {"name": "r²SCAN+rVV10 without spin–orbit coupling or phonons, as the bare bands' conductivity masses, averaged over each edge's carriers at 300 K", "program": "The DFT code and BoltzTraP2 26.3.1"}, "notes": ["A carrier's mass is the harmonic mean over directions.", "The distance to the next band is the least at one k-point, among the states within 0.1 eV of the edge.", "A density-of-states mass gives the effective density of states at 300 K, and can lie under the conductivity mass where a band isn't parabolic.", "Values are capped at 50 mₑ. A heavier mass is only rough, and the interpolation's noise can make it far too light.", "Coordinates of k are in the reciprocal axes of the conventional cell.", "The remaining notes are on the crystal's structure and ground state.", "In a crystal of molecules, the gap in r²SCAN+rVV10 was typically 35 to 45% narrower than by G₀W₀ in our tests."], "structure": {"cell": {"a": 7.103, "b": 9.616, "c": 10.624, "alpha": 80.91, "beta": 77.07, "gamma": 74.45}, "sites": [["C", "2i", 0.0241, 0.0515, 0.2824], ["C", "2i", 0.0428, 0.8359, 0.6376], ["C", "2i", 0.0881, 0.1812, 0.4362], ["C", "2i", 0.132, 0.5069, 0.681], ["C", "2i", 0.2139, 0.9605, 0.2733], ["C", "2i", 0.201, 0.3498, 0.7356], ["C", "2i", 0.2237, 0.6091, 0.85], ["C", "2i", 0.241, 0.3434, 0.8687], ["C", "2i", 0.2476, 0.7376, 0.6244], ["C", "2i", 0.2515, 0.461, 0.9224], ["C", "2i", 0.2795, 0.093, 0.4268], ["C", "2i", 0.2995, 0.4257, 0.048], ["C", "2i", 0.3281, 0.2805, 0.0874], ["C", "2i", 0.3423, 0.9833, 0.3449], ["H", "2i", -0.0215, 0.5539, 0.7249], ["H", "2i", 0.0362, 0.2649, 0.5021], ["H", "2i", 0.0735, 0.6768, 0.8776], ["H", "2i", 0.0851, 0.2947, 0.7352], ["H", "2i", 0.1467, 0.5148, 0.576], ["H", "2i", 0.2598, 0.8725, 0.2124], ["H", "2i", 0.2996, 0.7084, 0.525], ["H", "2i", 0.3117, 0.5034, 0.1077], ["H", "2i", 0.3306, 0.6645, 0.8658], ["H", "2i", 0.3365, 0.298, 0.671], ["H", "2i", 0.3527, 0.7876, 0.6501], ["H", "2i", 0.362, 0.2235, 0.1788], ["H", "2i", 0.3784, 0.1103, 0.4838], ["H", "2i", 0.4119, 0.5368, 0.6836], ["H", "2i", 0.4919, 0.9147, 0.3356], ["N", "2i", 0.2601, 0.5952, 0.7082], ["S", "2i", 0.2953, 0.1873, 0.9719], ["Cl", "2i", 0.1317, 0.9805, 0.8094], ["Cl", "2i", 0.3079, 0.5603, 0.3427]], "relaxed_in": "r²SCAN+rVV10", "starting_structure": "a measured one from the Crystallography Open Database"}, "values": {"electron_mass_mₑ": 5.1, "electron_masses_by_direction_mₑ": {"at 17° from the normal to the bc plane": 3.9, "at 10° from [11−1]": 4.5, "at 7° from [011]": 10}, "electron_density_of_states_mass_mₑ": 3.7, "effective_density_of_conduction_states_at_300_K_per_cm3": 1.8e+20, "conduction_bottom_at": "zone-boundary point k = (0.5, 0.5, 0.5)", "distance_to_the_next_conduction_band_eV": 0.09, "hole_mass_mₑ": 16, "hole_masses_by_direction_mₑ": {"at 24° from the normal to the bc plane": 8.0, "at 9° from [101]": 18, "at 2° from the normal to the ac plane": "over 50"}, "hole_density_of_states_mass_mₑ": 11, "effective_density_of_valence_states_at_300_K_per_cm3": 8.7e+20, "valence_top_at": "zone-boundary point k = (0, 0, 0.5)", "distance_to_the_next_valence_band_eV": 0.01}, "ground_state": {"method": "r²SCAN+rVV10", "program": "dft", "energy_above_hull_meV_per_atom": 169, "magnetic_order": "none"}, "notes_on_the_results": {"notes": ["Holes, whose edge lies at the zone-boundary point k = (0, 0, 0.5): 8.00 mₑ at 24° from the normal to the bc plane, 17.6 at 9° from [101] and 200 at 2° from the normal to the ac plane, with a harmonic mean of 16.0. Their density-of-states mass, with all bands and valleys, is 10.6 mₑ. At the edge's own wavevector, the next band lies 0.17 eV lower. Among the states within 0.1 eV of the edge, that vertical distance falls to about 0.01 eV.", "The remaining notes are on the crystal's structure and ground state.", "Its volume ends 6% smaller than in the measured structure from which it began. The calculation leaves out thermal and zero-point expansion."], "on_the_method": {"known_error": "We have no test on crystals of molecules or on bands as narrow as its electrons' and holes', whose masses depend strongly on the functional, and whose real carriers often hop as small polarons."}}, "run_times": {"this_property": ["r²SCAN+rVV10 single point with band energies, 5 runs (66 atoms, 18 k-points): from 7 s (bands at 7 k-points) to 56 s (bands at 320 k-points) on 16 vCPUs, summing to 2.8 min.", "BoltzTraP2, band interpolation and Boltzmann transport (66 atoms, 7 bands, 242 irreducible k-points): 4 s on 4 vCPUs (Intel Xeon).", "Together these used 45 vCPU-minutes."]}}